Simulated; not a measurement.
{"material": "amorphous Si₆₄C₃₆ at 2.618 g/cm³", "family": "covalent amorphous films", "design": {"base": "Si", "second": "C", "second_percent": 36, "third": null, "third_percent": 0, "fourth": null, "fourth_percent": 0, "packing": 105}, "nominal_atomic_percent": {"C": 36.0, "Si": 64.0}, "method": "One cell of this glass, which learned potentials quenched from the melt and DFT then relaxed. One cell's values scatter about the glass's. Springs hindered gas molecules from forming while it was hot, and where there is Si they also hinder any O from bonding to C or H. The density is an input. So fast a quench leaves far more dangling bonds than a real film has, and the composition may really crystallise or unmix. VASP then calculated the cells in r²SCAN+rVV10 at one k-point, without spin. A cell counts as relaxed if no force is over 0.15 eV/Å. A learned potential proposes how the ions follow a strain or a field, and directions in which it slides are pinned. That can leave one cell's modulus a fifth too high. The moduli are Voigt's averages, an upper bound. Neighbours are counted within 0.4 Å of the sum of their covalent radii but not across four-membered rings, and their means are over the atoms other than hydrogen. The mean bond length averages each kind of bond's median, and leaves out bonds to hydrogen. The formation energy is from the elements' crystals and molecules, whose runs had their own cutoff and k-meshes, with no correction. The electrons' responses are plain r²SCAN's. The spectrum is of independent electrons on a finer mesh, with the empty bands raised by HSE06's shift. The index is at 633 nm, from ε∞ in a finite field, with that spectrum's dispersion. A defect's absorption can pull a cell's index below √ε∞.", "check_against_measurements": {"summary": "Against measurements on deposited films, at their measured densities, this method's mean error, and its root-mean-square error in a change, were: Young's modulus 15% high and 31% (9 cases, and 4 with no value); index 31% high and 76% (10 cases, and 7 with no value); dielectric constant κ 4% low and 23% (13 cases, and 1 with no value). Over amorphous materials of all sorts, they were 1% high and 2% for 50 bond lengths, and 1% high and 13% for 53 coordination numbers. The index did no better than predicting no change. No formation energy or thermal conductivity was compared.", "properties": {"Young's modulus": {"bar": "missed, with an error in a change of 31%, against a bar of 22% and 143% for predicting no change", "least_change_taken_as_resolved": "37%"}, "dielectric constant κ": {"bar": "missed, with an error in a change of 23%, against a bar of 15% and 40% for predicting no change", "least_change_taken_as_resolved": "27%"}, "mean bond length": {"bar": "missed, with an error in a change of 2.7% among films, against a bar of 2% and 22% for predicting no change", "least_change_taken_as_resolved": "4%"}, "mean coordination number": {"bar": "missed, with an error in a change of 13% (15% among films), against a bar of 10% and 69% for predicting no change", "least_change_taken_as_resolved": "17%"}}, "failed": {"refractive index": "an error in a change of 76%, against a bar of 3.5% and 18% for predicting no change"}}, "atoms_in_the_cell": {"C": 36, "Si": 64}, "density_g_per_cm3": 2.618, "youngs_modulus_gpa": 198.062, "mean_coordination": 3.94, "mean_bond_length_angstrom": 2.055, "formation_energy_ev_per_atom": 0.251, "pressure_gpa": -4.181, "bulk_modulus_gpa": 104.634, "shear_modulus_gpa": 83.605, "failures": [], "structure_from_the_learned_potential": {"cubic_cell_side_angstrom": 11.225, "positions_angstrom": {"C": [[7.421, 4.407, 7.734], [9.332, 10.521, 10.354], [3.336, 10.904, 5.074], [7.7, 1.785, 1.677], [9.591, 3.05, 9.417], [0.181, 5.347, 11.112], [0.383, 0.008, 5.751], [10.821, 2.731, 6.64], [6.077, 6.643, 10.524], [3.15, 6.055, 10.306], [1.23, 10.168, 11.076], [9.461, 3.927, 1.815], [1.145, 8.707, 3.989], [6.959, 3.075, 10.258], [10.533, 6.208, 4.189], [4.692, 2.285, 0.978], [10.954, 1.469, 0.611], [0.315, 0.747, 8.803], [1.119, 7.334, 8.843], [4.42, 4.174, 7.946], [3.337, 0.651, 9.83], [1.635, 0.276, 2.937], [6.453, 4.746, 1.459], [9.907, 10.856, 3.092], [10.464, 9.394, 7.754], [6.387, 0.291, 10.501], [4.311, 7.531, 7.82], [1.696, 3.261, 9.724], [5.26, 10.829, 7.631], [8.57, 5.583, 10.44], [2.641, 1.696, 7.12], [8.459, 0.665, 8.114], [1.629, 6.984, 6.274], [4.214, 9.238, 10.293], [2.318, 9.932, 7.865], [8.493, 2.508, 10.323]], "Si": [[9.124, 8.85, 11.167], [9.33, 5.375, 5.431], [0.582, 10.59, 7.537], [8.058, 0.628, 9.981], [10.684, 4.574, 7.211], [6.228, 3.238, 8.425], [4.497, 7.382, 9.765], [4.318, 9.439, 0.983], [2.367, 10.758, 1.355], [3.738, 3.094, 6.556], [4.337, 3.124, 4.197], [3.294, 5.499, 0.855], [3.302, 1.373, 0.342], [2.768, 5.995, 5.176], [2.608, 10.14, 9.78], [4.758, 3.909, 1.698], [11.153, 0.968, 2.468], [2.977, 7.917, 3.857], [7.811, 1.244, 5.15], [8.955, 10.128, 8.49], [0.375, 8.63, 0.487], [7.907, 0.346, 2.872], [10.606, 3.171, 3.218], [9.757, 7.088, 2.661], [7.676, 8.309, 7.653], [9.256, 2.358, 0.774], [6.28, 1.77, 0.312], [9.613, 8.759, 6.212], [1.353, 6.737, 10.567], [3.494, 11.18, 6.92], [7.823, 7.242, 9.889], [1.571, 10.421, 4.526], [4.595, 9.506, 4.656], [2.432, 8.073, 7.623], [10.07, 1.775, 8.119], [6.695, 3.321, 4.534], [7.76, 8.195, 2.012], [1.227, 4.708, 1.376], [0.206, 7.564, 5.176], [5.461, 8.984, 6.988], [4.697, 5.847, 6.871], [0.778, 5.025, 3.717], [2.028, 1.646, 8.878], [9.519, 2.977, 5.258], [11.047, 0.093, 10.53], [9.758, 5.508, 0.733], [1.29, 5.828, 7.705], [2.902, 4.644, 9.046], [10.576, 7.847, 8.758], [6.882, 4.875, 10.844], [1.33, 2.601, 0.372], [7.652, 3.623, 2.385], [6.171, 9.865, 2.676], [6.732, 0.962, 7.317], [7.017, 5.128, 6.132], [9.856, 10.919, 5.014], [8.875, 4.654, 8.767], [10.953, 9.087, 2.692], [6.18, 6.635, 1.294], [4.03, 7.359, 1.922], [5.018, 10.919, 9.541], [1.139, 1.76, 5.896], [0.005, 4.034, 9.749], [2.822, 1.289, 4.08]]}}, "structure_relaxed_by_dft": {"cubic_cell_side_angstrom": 11.225, "positions_angstrom": {"C": [[7.436, 4.412, 7.738], [9.346, 10.525, 10.359], [3.345, 10.909, 5.068], [7.704, 1.787, 1.672], [9.593, 3.053, 9.408], [0.172, 5.373, 11.125], [0.396, 0.001, 5.756], [10.828, 2.724, 6.615], [6.06, 6.649, 10.553], [3.131, 6.08, 10.318], [1.244, 10.177, 11.072], [9.464, 3.933, 1.818], [1.156, 8.695, 3.984], [6.964, 3.068, 10.25], [10.497, 6.206, 4.218], [4.697, 2.291, 0.946], [10.962, 1.479, 0.602], [0.322, 0.759, 8.796], [1.092, 7.326, 8.832], [4.43, 4.177, 7.981], [3.336, 0.675, 9.815], [1.642, 0.286, 2.936], [6.477, 4.739, 1.454], [9.919, 10.837, 3.085], [10.486, 9.388, 7.77], [6.4, 0.278, 10.483], [4.301, 7.532, 7.826], [1.673, 3.277, 9.735], [5.255, 10.837, 7.626], [8.57, 5.605, 10.437], [2.634, 1.721, 7.126], [8.462, 0.657, 8.099], [1.622, 6.973, 6.275], [4.214, 9.246, 10.286], [2.327, 9.944, 7.86], [8.496, 2.498, 10.322]], "Si": [[9.131, 8.852, 11.183], [9.304, 5.349, 5.441], [0.592, 10.594, 7.546], [8.073, 0.631, 9.965], [10.686, 4.566, 7.197], [6.249, 3.214, 8.431], [4.485, 7.391, 9.779], [4.314, 9.427, 0.981], [2.4, 10.758, 1.364], [3.822, 3.043, 6.625], [4.342, 3.133, 4.249], [3.286, 5.523, 0.869], [3.288, 1.353, 0.346], [2.76, 5.962, 5.135], [2.617, 10.153, 9.779], [4.779, 3.926, 1.593], [11.16, 0.953, 2.444], [3.002, 7.892, 3.861], [7.79, 1.186, 5.147], [8.972, 10.132, 8.492], [0.375, 8.654, 0.488], [7.915, 0.337, 2.856], [10.574, 3.137, 3.225], [9.73, 7.089, 2.683], [7.669, 8.33, 7.679], [9.262, 2.369, 0.762], [6.296, 1.757, 0.301], [9.603, 8.804, 6.202], [1.32, 6.761, 10.567], [3.491, 11.181, 6.923], [7.803, 7.262, 9.92], [1.583, 10.417, 4.518], [4.609, 9.496, 4.654], [2.422, 8.083, 7.628], [10.077, 1.773, 8.114], [6.72, 3.339, 4.534], [7.754, 8.184, 2.018], [1.222, 4.708, 1.382], [0.202, 7.581, 5.185], [5.452, 8.979, 6.988], [4.684, 5.859, 6.881], [0.725, 4.993, 3.726], [2.027, 1.657, 8.879], [9.493, 2.944, 5.256], [11.068, 0.106, 10.52], [9.749, 5.535, 0.739], [1.292, 5.813, 7.694], [2.889, 4.662, 9.07], [10.54, 7.789, 8.683], [6.877, 4.873, 10.829], [1.342, 2.602, 0.38], [7.662, 3.605, 2.372], [6.157, 9.875, 2.651], [6.713, 0.951, 7.31], [7.004, 5.131, 6.14], [9.877, 10.926, 5.01], [8.883, 4.658, 8.787], [10.948, 9.077, 2.683], [6.184, 6.624, 1.325], [4.054, 7.357, 1.933], [5.015, 10.934, 9.532], [1.146, 1.756, 5.885], [11.204, 4.03, 9.789], [2.813, 1.309, 4.088]]}}, "run_times": ["melt and quenches on learned NEPs in LAMMPS, and an anneal on PET-MAD-S 1.6, 6 runs (100 atoms): 3,232 to 4,983 s each on 4 vCPUs (AMD EPYC).", "r²SCAN+rVV10 relaxation in VASP, 6 runs (100 atoms): 273 to 823 s each on 16 vCPUs (AMD EPYC).", "r²SCAN response to a field in VASP, 3 runs (100 atoms): 1,161 to 1,944 s each on 16 vCPUs (AMD EPYC).", "r²SCAN+rVV10 force constants in VASP, 3 runs (100 atoms): 406 to 523 s each on 16 vCPUs (AMD EPYC).", "r²SCAN+rVV10 elastic constants in VASP, 6 runs (100 atoms): 728 to 2,220 s each on 16 vCPUs (AMD EPYC, Intel Xeon).", "HSE06 levels in VASP, 4 runs (100 atoms): 61 to 176 s each on 16 vCPUs (AMD EPYC).", "r²SCAN optical spectrum in VASP, 4 runs (100 atoms): 308 to 465 s each on 16 vCPUs (AMD EPYC).", "r²SCAN response to a field in VASP, with no result: 61 s on 16 vCPUs (AMD EPYC)."]}